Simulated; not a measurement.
{"formula": "Th3AuC", "space_group": "Cmcm", "property": "plasma frequency and Fermi velocity", "method": {"name": "r²SCAN", "program": "The DFT code and BoltzTraP2 26.3.1", "known_error": "In our tests on 28 metals, its plasma frequencies missed the measured ones by 13% in the median and were mostly too high, most of all in the magnets Fe and FeSn, at 1.7 and 2.6 times the measured."}, "notes": ["BoltzTraP2 interpolated the bands from 396 irreducible k-points. The sums over the Fermi surface are at 300 K, without spin–orbit coupling. The plasma frequency is Drude's, unscreened. All electrons are taken to have one mean free path λ, which isn't calculated. Correlations that make electrons heavier are left out."], "values": {"plasma_frequency_eV": 3.41, "rms_fermi_velocity_1e5_m_per_s": 3.87, "resistivity_times_mean_free_path_1e-16_ohm_m2": 17.2, "lowest_plasma_frequency_eV": 2.99, "highest_plasma_frequency_eV": 3.92, "resistivity_times_mean_free_path_along_best_axis_1e-16_ohm_m2": 12.7, "resistivity_times_mean_free_path_along_worst_axis_1e-16_ohm_m2": 21.7}, "structure": {"cell": {"a": 3.806, "b": 12.707, "c": 10.221}, "sites": [["Th", "4c", 0, 0.0561, 0.25], ["Th", "8f", 0, 0.3701, 0.0515], ["Au", "4c", 0, 0.7533, 0.25], ["C", "4a", 0, 0, 0]], "relaxed_in": "r²SCAN", "starting_structure": "a calculated one from the Open Quantum Materials Database"}, "ground_state": {"method": "r²SCAN", "program": "dft", "energy_above_hull_meV_per_atom": 0, "magnetic_order": "none"}, "notes_on_the_results": {"notes": ["The plasma frequency is 3.92 eV along b, 3.26 along c and 2.99 along a, with a root mean square of 3.41. On their own k-mesh, these sums have 0.74 states per eV and atom at the Fermi level.", "The resistivity times λ is 12.7 × 10⁻¹⁶ Ω m² along b, 20.2 along c and 21.7 along a, with a harmonic mean of 17.2."]}, "run_times": {"this_property": ["r²SCAN single point with band energies, 5 runs (10 atoms, 180 k-points): from 16 s (bands at 66 k-points) to 55 s (bands at 320 k-points) on 16 vCPUs (Intel Xeon), summing to 2.4 min.", "BoltzTraP2, band interpolation and Boltzmann transport, 3 runs (10 atoms): from 4 s (8 bands, 66 irreducible k-points) to 4 s (9 bands, 396 irreducible k-points) on 4 vCPUs (AMD EPYC), summing to 12 s.", "Together these used 39 vCPU-minutes."]}}